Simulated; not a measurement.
{"formula": "C", "space_group": "P6_3/mmc", "property": "plasma frequency and Fermi velocity", "method": {"name": "r²SCAN+rVV10", "program": "The DFT code and BoltzTraP2 26.3.1", "known_error": "In our tests on 28 metals, its plasma frequencies missed the measured ones by 13% in the median and were mostly too high, most of all in the magnets Fe and FeSn, at 1.7 and 2.6 times the measured."}, "caution": "Some of these results are doubtful; see the notes after them.", "values": {"plasma_frequency_eV": null, "rms_fermi_velocity_1e5_m_per_s": null, "resistivity_times_mean_free_path_1e-16_ohm_m2": null}, "structure": {"cell": {"a": 2.455, "c": 6.679}, "sites": [["C", "2b", 0, 0, 0.25], ["C", "2c", "1/3", "2/3", 0.25]], "relaxed_in": "r²SCAN+rVV10", "starting_structure": "a calculated one from the Materials Project"}, "ground_state": {"method": "r²SCAN+rVV10", "program": "dft", "energy_above_hull_meV_per_atom": 0, "magnetic_order": "none"}, "notes_on_the_results": {"notes": ["BoltzTraP2 interpolated the bands from 15827 irreducible k-points. The sums over the Fermi surface are at 300 K, without spin–orbit coupling. The plasma frequency is Drude's, unscreened. All electrons are taken to have one mean free path λ, which isn't calculated. Correlations that make electrons heavier are left out. The figures below failed a check, so they are only a guide, and aren't given as values.", "The plasma frequency is 0.87 eV in the ab plane and 0.09 along c, with a root mean square of 0.71. The root-mean-square velocity is 5.03 × 10⁵ m/s. On their own k-mesh, these sums have 0.007 states per eV and atom at the Fermi level.", "The resistivity times λ is 347 × 10⁻¹⁶ Ω m² in the ab plane and 27000 along c, with a harmonic mean of 516. A product of over 999 isn't given as a value, since it is only rough, and the k-mesh's noise can make it far too low.", "With under 0.02 states per eV and atom at the Fermi level the sums are unsure, since the k-meshes may miss or misjudge such small pockets of carriers.", "These figures aren't settled: between the two densest k-meshes that were used, the lowest, the middle and the highest plasma frequency differ by 0.01, 0.10 and 0.10 eV, and their root mean square by 11%.", "A plasma frequency under 0.2 eV may be mostly the k-mesh's noise.", "The remaining notes are on the crystal's structure and ground state.", "The crystal's relaxation moved far from the starting structure.", "The ground state's bands, in r²SCAN+rVV10, touch or overlap only slightly, and that functional can close a real gap."]}, "run_times": {"this_property": ["r²SCAN+rVV10 single point with band energies, 7 runs (4 atoms, 1,536 k-points): from 5 s (bands at 160 k-points) to 7 s (bands at 320 k-points) on 4 vCPUs (AMD EPYC), summing to 43 s.", "r²SCAN+rVV10 single point with band energies, 8 runs (4 atoms, 1,536 k-points): from 7 s (bands at 1,064 k-points) to 10 s (bands at 3,957 k-points) on 16 vCPUs (AMD EPYC), summing to 66 s.", "BoltzTraP2, band interpolation and Boltzmann transport, 4 runs (4 atoms): from 7 s (2 bands, 160 irreducible k-points) to 84 s (4 bands, 2,871 irreducible k-points) on 4 vCPUs (AMD EPYC), summing to 2.0 min.", "BoltzTraP2, band interpolation and Boltzmann transport, 2 runs (4 atoms, 4 bands): 5.7 min (7,605 irreducible k-points) and 27 min (15,827 irreducible k-points) on 32 vCPUs (Intel Xeon).", "Together these used 18 vCPU-hours."]}}